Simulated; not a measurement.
{"formula": "Ra2ScOsO6", "space_group": "Fm-3m", "property": "refractive index and optical absorption", "method": {"name": "r²SCAN by independent particles, moved to HSE06's gap, without excitons, local fields, phonons or spin–orbit coupling", "program": "dft", "known_error": "We have no test on magnets, and in our tests on 54 other crystals with direct gaps over 1.2 eV, it missed the refractive index measured below the gap by 3% on average."}, "notes": ["Spin–orbit coupling, which is left out, may change the gap and this spectrum.", "The onsets share the error of HSE06's gap. In our one test on a magnet of a 4d or 5d metal HSE06's gap was about 2 eV wider than the measured one, and in 44 magnetic insulators of 3d metals it missed by 0.7 eV on average.", "The remaining notes are on the crystal's structure and ground state.", "Nearly all the compounds of Ra from which the hull is built are copies of like elements' compounds, so a missing competing phase is likelier than usual.", "The magnetic orders were compared without spin–orbit coupling, which is strong on Os, and can change which is lowest.", "r²SCAN can choose the wrong magnetic order, or give one to a crystal that really has none."], "caution": "Some of these results are doubtful; see the notes after them.", "values": {"refractive_index_at_long_wavelengths": 2.33, "electronic_permittivity": 5.45, "refractive_index_at_589_nm": 2.55, "abbe_number": null, "onset_of_direct_absorption_at_1_per_μm_eV": 2.62, "onset_above_band_gap_eV": 0.85, "onset_of_direct_absorption_at_10_per_μm_eV": 2.71, "direct_absorption_at_589_nm_per_μm": 0.25, "efficiency_of_an_ideal_solar_cell_0.5_μm_thick_by_direct_absorption_percent": 9.3}, "structure": {"cell": {"a": 8.257}, "sites": [["Ra", "8c", 0.25, 0.25, 0.25], ["Sc", "4a", 0, 0, 0], ["Os", "4b", 0.5, 0.5, 0.5], ["O", "24e", 0.2592, 0, 0]], "relaxed_in": "r²SCAN", "starting_structure": "a guess, made by putting other elements into another crystal's structure, with its cell estimated from like compounds, by learned potentials and a fit to DFT's volumes"}, "ground_state": {"method": "r²SCAN", "program": "dft", "energy_above_hull_meV_per_atom": 0, "magnetic_order": "antiferromagnetic"}, "notes_on_the_results": {"notes": ["Every transition is moved up by 1.16 eV, which makes the least direct gap 1.95 eV, as in HSE06. The band gap in HSE06 is 1.77 eV, and without phonons nothing is absorbed between the two.", "The transition across r²SCAN's least direct gap is weak: its Kane energy 2|p|²/m is 0.03 eV, as a mean over polarisations. That is summed over the 2 transitions within about 0.03 eV of the lowest. The first transition at that point whose mean Kane energy is 1 eV or more lies 1.70 eV higher.", "Direct absorption that is under 1 per μm, but can still matter in a thick piece, begins at the least direct gap of 1.95 eV.", "The polarisations' onsets lie close together: their spread, from where one reaches 1 per μm to where all do, is 0.06 eV.", "Up to 9 eV, the mean ε₂, smoothed by 0.1 eV, has peaks of 7.5 at 2.9 eV, 5.7 at 4.9 eV and 4.5 at 7.3 eV.", "Light of 589 nm lies above the direct gap, so the index there is the real part of a complex one, which we haven't tested and which can change fast with the wavelength. The mean index rises by 0.4166 from 656 to 486 nm, for an Abbe number of 3.7, which doesn't count, since the crystal absorbs at or near those wavelengths.", "Sunlight (AM1.5G) offers 20.5 mA/cm² above the band gap of 1.77 eV, of which a film 500 nm thick on a mirror, with no reflection at its front, absorbs 7.0 by direct transitions. With only the radiative loss of a perfect absorber with that gap, a film's efficiency would be 9.3%. That is as uncertain as the absorption near the edge.", "The shift exceeds the gap that it corrects, so the strength of the absorption near the edge is uncertain. Where that absorption is strong, the index is uncertain too, even at long wavelengths. In a magnet one shift for all transitions is crude, and those within an ion's own shell, which colour many such crystals, are missing. Its magnetic order, with its orbitals, has less symmetry than the given structure, and so adds to any difference between polarisations. Domains, or warmth, would average that part out. If p, d or f levels of Os form a band edge, spin–orbit coupling mixes them, which can brighten a weak or forbidden transition, though not one that parity forbids.", "The order of its spins splits polarisations that the given structure makes alike, so the spread of the onsets is unsure, and the birefringence may owe something to that order.", "HSE06 can hold up moments and open a false gap in a compound of a 4d or 5d metal that is really a metal, as many ruthenates and molybdates are.", "The remaining notes are on the crystal's structure and ground state.", "Without a U, the gap in r²SCAN of a compound with moments on an open d shell can be several times too narrow."]}, "run_times": {"this_property": ["HSE06 single point with band energies (20 atoms, 3×3×3 k-mesh, bands at 6 k-points, spin-polarised): 56 s on 32 vCPUs (Intel Xeon).", "r²SCAN single point with independent-particle optics, 2 runs (20 atoms, 150 k-points, spin-polarised): 33 s (1 k-point for the optics, 66 empty bands) and 5.7 min (101 empty bands, k·p interpolation between the k-points) on 16 vCPUs.", "Together these used 2.2 vCPU-hours."]}}